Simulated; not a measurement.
{"formula": "NaMgPdCl6", "space_group": "C2/c", "property": "relaxed structure and formation energy", "method": {"name": "r²SCAN", "program": "dft", "known_error": "On oxides and halides in our tests, it missed measured formation enthalpies by 0.07 eV per atom and volumes by 1% on average. Its competing phases and elements may have used any of our builds. Put on one zero, their energies agreed within 0.13 meV per atom in nine of ten, but about one magnetic run in fifty ended in another state."}, "notes": ["A learned potential took the relaxation's first steps, and DFT finished it. No distortion of lower symmetry was looked for, except any that an order of spins or orbitals brings, so the crystal may be unstable against one.", "The hull is built from a list of measured and predicted phases of these elements, in the same method. Most of those were relaxed by a learned potential and then loosely by DFT, which in a few left the potential's cell as it was.", "In our tests the cohesive energies of 22 transition metals missed by 0.4 eV per atom on average, and a compound carries its elements' errors in proportion.", "A label such as Cl1 counts that element's sites, in the structure's order.", "The formation energy is relative to bcc Na, hcp Mg, fcc Pd (ferromagnetic in r²SCAN, unlike the real metal; the moments lower that metal by about 10 meV per Pd atom) and Cl₂ molecules.", "Our list of phases has no other structure of this formula, so none was compared.", "r²SCAN can choose the wrong magnetic order, or give one to a crystal that really has none."], "caution": "Some of these results are doubtful; see the notes after them.", "structure": {"cell": {"a": 6.202, "b": 11.141, "c": 12.283, "beta": 91.21}, "sites": [["Na", "4a", 0, 0, 0], ["Mg", "4e", 0, 0.3449, 0.25], ["Pd", "4e", 0, 0.6724, 0.25], ["Cl", "8f", 0.1447, 0.4924, 0.6363], ["Cl", "8f", 0.1764, 0.1787, 0.6329], ["Cl", "8f", 0.1914, 0.1821, 0.1408]], "relaxed_in": "r²SCAN", "before_relaxation": {"source": "a calculated one from the Alexandria database", "space_group": "P-31c", "cell": {"a": 6.378, "c": 12.526}, "sites": [["Na", "2b", 0, 0, 0], ["Mg", "2c", "1/3", "2/3", 0.25], ["Pd", "2d", "2/3", "1/3", 0.25], ["Cl", "12i", 0.0086, 0.367, 0.638]]}}, "values": {"formation_energy_eV_per_atom": -1.434, "energy_above_hull_meV_per_atom": 31, "cohesive_energy_eV_per_atom": 3.06, "band_gap_eV": 0.44, "gap_is_direct": false, "least_direct_gap_eV": 0.48, "density_g_per_cm3": 2.87, "volume_Å3_per_atom": 23.57, "magnetic_order": "ferromagnetic", "kind_of_order_is_decided_in_this_method": false, "net_moment_μB_per_formula_unit": 1.0, "dimensions_of_bonding": 3, "is_polar": false, "nearest_neighbours_Å": {"Pd–Cl": 2.32, "Mg–Cl": 2.46, "Na–Cl": 2.78}, "neighbours": {"Na": "6 Cl (2 at 2.78, 2 at 2.80 and 2 at 2.90 Å) [NaCl₆ octahedron, angles 87 to 93°]", "Mg": "6 Cl (2 at 2.46, 2 at 2.47 and 2 at 2.56 Å) [MgCl₆ octahedron, angles 81 to 96°]", "Pd": "6 Cl (2 at 2.32, 2 at 2.47 and 2 at 2.49 Å) [PdCl₆ octahedron, angles 85 to 95°]", "Cl1": "1 Mg at 2.47 Å, 1 Pd at 2.49 Å and 1 Na at 2.80 Å", "Cl2": "1 Mg at 2.46 Å, 1 Pd at 2.47 Å and 1 Na at 2.78 Å", "Cl3": "1 Pd at 2.32 Å, 1 Mg at 2.56 Å and 1 Na at 2.90 Å"}, "shortest_distances_of_other_pairs_Å": {"Mg–Pd": 3.65}, "lowest_mixture_of_other_formulas": [{"formula": "Na2PdCl6", "space_group": "P2_1/c", "share_of_atoms": 0.5, "formation_energy_eV_per_atom": -1.265, "structure_is_from": "Alexandria"}, {"formula": "MgCl2", "space_group": "R-3m", "share_of_atoms": 0.333, "formation_energy_eV_per_atom": -2.164, "structure_is_from": "the Materials Project"}, {"formula": "PdCl2", "space_group": "R-3", "share_of_atoms": 0.167, "formation_energy_eV_per_atom": -0.67, "structure_is_from": "the Materials Project"}], "energy_above_that_mixture_meV_per_atom": 31}, "notes_on_the_results": {"notes": ["The lowest orders that were compared lie within 1 meV per magnetic atom of each other, so in this method the crystal would order only below about 10 K, if at all, unless other pairs of spins couple more strongly.", "The crystal's relaxation began in space group P-31c with 18 atoms in the primitive cell, and didn't keep that symmetry.", "Through its 6 Cl, Na shares corners with 6 Mg and 6 Pd. Through its 6 Cl, Mg shares edges with 3 Pd, and corners with 6 Na. Through its 6 Cl, Pd shares edges with 3 Mg, and corners with 6 Na.", "The magnetic order is undecided, since the lowest states are too close to rank with confidence.", "The gap depends on the order: in r²SCAN and on the same k-points, another state, with opposed spins and no net moment, has a gap that is 0.06 eV wider.", "The starting structure's symmetry leaves electrons in a partly filled degenerate level, so strains that split it were tried too, and led to this state.", "The band gap is indirect, from Γ to a point near k = (0.4, 0, −0.36). Both edges of the gap belong to the majority spin. The least direct gap within one spin lies at a point near k = (0.38, 0, 0.48). Here k is in the reciprocal axes of the conventional cell.", "Without a U, the gap in r²SCAN of a compound with moments on an open d shell can be several times too narrow."]}, "run_times": {"relaxation_and_ground_state": ["The learned potential PET-MAD, first guess at the structure, which DFT may not use (18 atoms): 15 s on 4 vCPUs (AMD EPYC).", "r²SCAN single point, 11 runs (18 atoms): from 11 s (48 k-points, light settings) to 80 s (32 k-points, spin-polarised, light settings) on 4 vCPUs (Intel Xeon), summing to 7.2 min.", "r²SCAN single point, 13 runs (spin-polarised): from 13 s (36 atoms, 24 k-points, light settings) to 39 s (18 atoms, 108 k-points) on 16 vCPUs, summing to 4.7 min.", "r²SCAN relaxation, 2 runs (18 atoms, 108 k-points, spin-polarised): 23 s (5 steps) and 82 s (10 steps) on 16 vCPUs (Intel Xeon).", "r²SCAN single point with band energies, 3 runs (18 atoms, 108 k-points, spin-polarised): from 25 s (bands at 28 k-points) to 56 s (bands at 121 k-points) on 16 vCPUs (Intel Xeon), summing to 1.8 min.", "Together these used 2.7 vCPU-hours."]}}